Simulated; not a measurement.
{"series": "Guests making the same hops into vacancies of amorphous Ta₂N, in which only the guest changes", "guest": "Rh", "host": "amorphous Ta₂N", "what": "One Rh atom on a site of Ta, hopping into a vacancy of that site's element beside it. A real glass needn't diffuse by vacancies, which can close up, above all when it's warm.", "method": "Plane-wave PAW DFT in our DFT code, in neutral cells at the host's own lattice, with a Gaussian smearing of 0.1 eV and no vibrational terms. r²SCAN relaxed the atoms to about 0.025 eV/Å, and ran climbing-image elastic bands to 0.06, at the one k-point (¼, ¼, ¼) and without the program's default test that a top has only one unstable direction. Its energies are single points with a search for lower electronic states, on a shifted 2×2×2 mesh, with a smooth cutoff centred on 510 eV, and are extrapolated to no smearing. PBEsol and RPBE have the same structures, scaled to the host's volume in that functional, with no relaxation or search of their own, so a very low barrier can come out negative. They start from r²SCAN's state, or for a foreign guest from V to Ni afresh, with a moment on it.", "search": "The learned potential PET-MAD-S 1.6 tried 24 random vacancies, each with up to three of its nearest like atoms. 23 stayed open at both ends of a hop with a barrier, and each took its easiest such hop. r²SCAN ran 12 of them for the host's own atom, and these are among those that it confirmed. So they aren't a fair sample of all its sites, and probably favour that atom over a guest. A guest starts from that atom's band. The potential also relaxed three bowed paths for it, and r²SCAN ran the lowest that went another way, if that was about as low. Other neighbours' hops, and the vacancy's way back round the guest, weren't tried.", "definitions": "The substitution energy is that of exchanging a host atom for the guest, with both elements as reservoirs. It and the binding count from any lower state to which the host relaxed once its atom was put back (host_settled_by_eV). A vacancy's formation energy is against its own element too. The binding is positive where the guest makes the vacancy cheaper to form. The barrier is the path's top over its start. The activation over the host's own atom is the guest's barrier, less that atom's on the same hop and less the binding. An element's reference is its crystal, relaxed in each functional: face-centred cubic Rh; body-centred cubic Ta. A rate is (kT/h) exp(−barrier/kT), with that prefactor assumed, for a guest that is already at the start. It ignores the hop back, and so is no rate of diffusion. Neighbours lie within 0.45 Å of the sum of the two covalent radii. Charges and volumes are Bader's, and are null where the program warned of unstable basins at or beside the guest, and for Be, whose charges proved erratic. Moments are Hirshfeld's, and in a host that is otherwise no magnet a small one on the cell alone may be an artefact. atoms_near lists those within 3.6 Å of the guest, by their x, y and z from it in Å. band is at the one k-point, and gives each image's distance of the guest from its start in Å, and its energy in eV. Of the other bands, an unfinished one was usually stopped as too high, so its top is no saddle, and one to no well ends under 0.05 eV below its top. band's_warnings are the program's own codes. estimated_change_at_a_relaxed_volume_eV comes from the pressures and the bulk modulus, and isn't included in any value.", "lab_check": "This sort of host hasn't been checked. In metallic glasses, changes between guests in the main method's mean activation over the host's own atom missed those in measured activation energies of diffusion by 105% of their size.", "known_errors": "Sites differ, and one guest's barriers in one host scatter by a median 60% of their mean. A missed path leaves a barrier too high. Twice as many bowed paths from another seed moved 48 barriers by a mean of 0.000 eV (0.0% of their mean size). Going from the one k-point to the mesh moved 1309 barriers of voids and vacancies by a mean of 0.05 eV (5% of their mean size), and a 3×3×3 mesh then moved 16 voids' barriers by a mean of 0.02 eV (1% of their mean size). VASP's r²SCAN, on the same structures, differed from 23 barriers by a mean of 0.005 eV (0.5% of their mean size). The test of a top's order left 13 voids' barriers unchanged, 12 of them in metallic glasses. Three more, in trial cells of nitrides, gave no comparison, as the repeat found a lower start. No larger cell was tried.", "the_host": {"cells": "3 periodic cells with no surface, chosen from four or five for a low energy and no strong Bragg peak, though so small a cell can be partly ordered or demixed. Learned potentials quenched them from the melt (NEP89, under 1 GPa, at about 600 K/ps; PET-MAD-S 1.6 at about 3000 K/ps), with springs to keep hot anions from pairing. The learned PET-MAD-S 1.6 annealed each briefly and kept whichever of 460 or more local disturbances, swaps of unlike atoms among them, lowered it, and r²SCAN relaxed it to about zero stress. Such a glass can still settle further, and a deposited film can be more porous, less pure or crystalline.", "atoms_in_a_cell": {"N": 36, "Ta": 72}, "in_r²SCAN_without_spin": {"density_g_cm3": 14.87, "one_cell's_rough_bulk_modulus_GPa": 240, "states_at_the_Fermi_level_per_eV_and_atom": 0.42, "mean_Bader_charges_e": {"N": -1.76, "Ta": 0.88}}}, "over_the_hops": {"on_Ta_sites": {"substitution_energy_eV": {"count": 4, "mean": {"r²SCAN": 0.83, "PBEsol": 0.97, "RPBE": 0.77}, "r²SCAN's_range": [-0.31, 1.89], "r²SCAN's_standard_error": 0.55, "methods'_agreement_beyond_0.05_eV": {"on_each_member's_sign": {"agree": 4, "disagree": 0}, "on_each_pair's_order": {"agree": 6, "disagree": 0}}}, "binding_to_the_vacancy_eV": null, "barrier_eV": {"count": 2, "mean": {"r²SCAN": 0.55, "PBEsol": 0.57, "RPBE": 0.55}, "r²SCAN's_range": [0.49, 0.6], "r²SCAN's_standard_error": 0.06, "methods'_agreement_beyond_0.05_eV": {"on_each_member's_sign": {"agree": 2, "disagree": 0}, "on_each_pair's_order": {"agree": 1, "disagree": 0}}}, "activation_over_the_host's_own_atom_eV": null}}, "hops": [{"hop": 1, "cell": 1, "between_sites_of": "Ta", "no_binding": "Beside the vacancy the guest led to an arrangement that is lower for the host's own atom too, and that gain would count as binding.", "doubts": ["At the start, the guest lies over 1 Å from its place in the hop of the host's own atom."], "barrier_eV": {"r²SCAN": 0.49, "PBEsol": 0.49, "RPBE": 0.5}, "end_over_start_eV": {"r²SCAN": -0.97, "PBEsol": -0.86, "RPBE": -0.89}, "substitution_energy_eV": {"r²SCAN": 0.11, "PBEsol": 0.22, "RPBE": 0.11}, "barrier_of_the_host's_own_atom_eV": {"r²SCAN": 0.29, "PBEsol": 0.47, "RPBE": 0.35}, "vacancy's_formation_energy_with_no_guest_eV": {"r²SCAN": 2.66, "PBEsol": 2.77, "RPBE": 2.37}, "barrier_in_VASP_on_the_same_structures_eV": {"r²SCAN": 0.48}, "log10_of_the_hop's_rate_per_s": {"100 °C": {"r²SCAN": 6.3, "PBEsol": 6.3, "RPBE": 6.2, "spread": 0.1}, "400 °C": {"r²SCAN": 9.5, "PBEsol": 9.5, "RPBE": 9.4, "spread": 0.1}}, "in_r²SCAN": {"with_no_vacancy": {"distance_from_the_site_Å": 0.6, "neighbours": {"N": {"count": 2, "shortest_Å": 2.03, "mean_Å": 2.07}, "Ta": {"count": 10, "shortest_Å": 2.69, "mean_Å": 3.0}}, "charge_e": -0.61, "volume_Å³": 18.3, "moment_μB": 0.0}, "at_the_start": {"neighbours": {"N": {"count": 2, "shortest_Å": 2.01, "mean_Å": 2.06}, "Ta": {"count": 8, "shortest_Å": 2.64, "mean_Å": 2.98}}, "charge_e": -0.4, "volume_Å³": 19.6, "moment_μB": 0.0, "atoms_near": "N 0.24 0.52 -1.93; N -0.43 -1.44 1.48; Ta 0.85 -2.49 0.21; Ta 1.04 -0.43 2.51; Ta 2.20 -0.60 -1.73; Ta 2.53 1.38 0.49; Ta -1.63 1.68 -1.79; Ta -2.09 -0.08 2.25; N 0.84 -2.26 -1.96; N -2.37 -0.27 -2.02; Ta -0.71 -1.15 -2.87; N -0.37 0.99 3.04; N 1.24 2.92 1.16; Ta -3.39 -0.83 -0.40"}, "at_the_top": {"neighbours": {"N": {"count": 3, "shortest_Å": 2.13, "mean_Å": 2.27}, "Ta": {"count": 8, "shortest_Å": 2.62, "mean_Å": 3.02}}, "charge_e": -0.25, "volume_Å³": 18.8, "moment_μB": 0.0, "atoms_near": "N 0.24 -0.68 -2.00; N -0.48 -0.11 2.19; N 1.38 1.77 0.92; Ta -1.64 0.44 -1.99; Ta 2.69 0.24 0.26; Ta 0.72 2.68 -0.80; Ta 1.01 -1.62 2.19; N -0.41 -2.82 1.26; Ta -2.08 -1.34 1.90; Ta 1.14 1.14 2.80; Ta 2.14 -1.75 -1.85; N 2.48 1.49 -1.67; Ta 1.14 0.81 -3.06; N -2.27 -1.54 -2.19; N -3.47 -0.49 0.71"}, "moving_most_across_the_top": "the guest", "at_the_end": {"neighbours": {"N": {"count": 2, "shortest_Å": 2.16, "mean_Å": 2.22}, "Ta": {"count": 10, "shortest_Å": 2.46, "mean_Å": 3.03}}, "charge_e": -0.9, "volume_Å³": 19.9, "moment_μB": 0.0}, "jump_Å": 3.55, "neighbours_left_behind": 8, "other_atoms_that_moved_over_1_Å": [], "band": [[0.0, 0.0], [0.1, 0.12], [0.4, 0.25], [0.8, 0.31], [1.2, 0.51], [1.6, 0.41], [1.9, 0.41], [2.3, -0.3], [2.8, -0.73], [3.1, -0.85], [3.5, -0.95]], "moved_with_spin": false, "rise_in_the_cell's_pressure_from_start_to_top_GPa": -0.65, "estimated_change_at_a_relaxed_volume_eV": {"barrier": -0.03}}}, {"hop": 2, "cell": 1, "between_sites_of": "Ta", "no_barrier": "The guest hardly rests at its start, as its path rises by under 0.05 eV, on the band or in the single points.", "no_binding": "The pair falls from its start with hardly any barrier, so that is no resting place.", "substitution_energy_eV": {"r²SCAN": 1.64, "PBEsol": 1.79}, "barrier_of_the_host's_own_atom_eV": {"r²SCAN": 1.17, "PBEsol": 1.09, "RPBE": 1.15}, "vacancy's_formation_energy_with_no_guest_eV": {"PBEsol": 1.79, "RPBE": 1.34}, "in_r²SCAN": {"with_no_vacancy": {"distance_from_the_site_Å": 0.4, "neighbours": {"N": {"count": 3, "shortest_Å": 2.04, "mean_Å": 2.14}, "Ta": {"count": 10, "shortest_Å": 2.56, "mean_Å": 3.0}}, "charge_e": -0.09, "volume_Å³": 15.5, "moment_μB": 0.0}, "at_the_start": {"neighbours": {"N": {"count": 3, "shortest_Å": 2.03, "mean_Å": 2.12}, "Ta": {"count": 7, "shortest_Å": 2.58, "mean_Å": 2.89}}, "charge_e": -0.1, "volume_Å³": 17.2, "moment_μB": 0.0}}}, {"hop": 3, "cell": 2, "between_sites_of": "Ta", "no_binding": "The guest's places with and without the vacancy are 1.1 Å apart, so the difference between two sites might count as binding.", "doubts": ["Some of these results are doubtful; see the notes after them."], "barrier_eV": {"r²SCAN": 0.6, "PBEsol": 0.65, "RPBE": 0.6}, "end_over_start_eV": {"r²SCAN": 0.4, "PBEsol": 0.31, "RPBE": 0.39}, "substitution_energy_eV": {"r²SCAN": -0.31, "PBEsol": -0.26, "RPBE": -0.28}, "barrier_of_the_host's_own_atom_eV": {"r²SCAN": 0.72, "PBEsol": 0.58, "RPBE": 0.71}, "vacancy's_formation_energy_with_no_guest_eV": {"r²SCAN": 1.71, "PBEsol": 1.98, "RPBE": 1.4}, "log10_of_the_hop's_rate_per_s": {"100 °C": {"r²SCAN": 4.7, "PBEsol": 4.1, "RPBE": 4.8, "spread": 0.7}, "400 °C": {"r²SCAN": 8.6, "PBEsol": 8.3, "RPBE": 8.7, "spread": 0.4}}, "in_r²SCAN": {"with_no_vacancy": {"distance_from_the_site_Å": 0.2, "neighbours": {"N": {"count": 1, "shortest_Å": 2.15, "mean_Å": 2.15}, "Ta": {"count": 9, "shortest_Å": 2.59, "mean_Å": 2.89}}, "charge_e": -1.06, "volume_Å³": 19.9, "moment_μB": 0.0}, "at_the_start": {"neighbours": {"N": {"count": 1, "shortest_Å": 2.18, "mean_Å": 2.18}, "Ta": {"count": 9, "shortest_Å": 2.57, "mean_Å": 3.0}}, "charge_e": -0.99, "volume_Å³": 21.6, "moment_μB": 0.0, "atoms_near": "N -0.45 2.10 0.38; Ta -0.13 -1.49 2.10; Ta 2.10 0.07 -1.54; Ta -1.94 -1.83 -0.37; Ta -2.57 0.99 0.25; Ta -0.09 2.32 -1.95; N 0.61 0.31 2.96; N 1.52 -1.77 -2.16; Ta 1.59 -2.74 -0.37; Ta -1.04 1.87 2.46; N -2.12 1.92 -1.59; Ta 1.31 2.97 1.03; N -1.60 -1.93 -2.35; Ta -2.17 0.09 -2.66"}, "at_the_top": {"neighbours": {"N": {"count": 1, "shortest_Å": 2.45, "mean_Å": 2.45}, "Ta": {"count": 8, "shortest_Å": 2.4, "mean_Å": 3.02}}, "charge_e": -0.74, "volume_Å³": 20.7, "moment_μB": 0.0}, "moving_most_across_the_top": "the guest", "at_the_end": {"neighbours": {"N": {"count": 1, "shortest_Å": 2.57, "mean_Å": 2.57}, "Ta": {"count": 8, "shortest_Å": 2.65, "mean_Å": 2.96}}, "charge_e": -0.79, "volume_Å³": 21.2, "moment_μB": 0.0}, "jump_Å": 1.94, "neighbours_left_behind": 6, "other_atoms_that_moved_over_1_Å": [], "band": [[0.0, 0.0], [0.3, 0.12], [0.6, 0.24], [1.0, 0.45], [1.3, 0.68], [1.6, 0.55], [1.8, 0.5], [1.9, 0.46], [1.9, 0.43]], "other_bands'_tops_eV": ["0.68"], "moved_with_spin": false, "rise_in_the_cell's_pressure_from_start_to_top_GPa": 0.01, "estimated_change_at_a_relaxed_volume_eV": {"barrier": 0.0}}, "notes_on_the_results": {"doubts": ["At the start, a host atom lies over 1 Å from its place in the hop of the host's own atom."]}}, {"hop": 4, "cell": 3, "between_sites_of": "Ta", "no_barrier": "The guest hardly rests at its start, as its path rises by under 0.05 eV, on the band or in the single points.", "no_binding": "The guest's places with and without the vacancy are 1.0 Å apart, so the difference between two sites might count as binding.", "doubts": ["Some of these results are doubtful; see the notes after them."], "substitution_energy_eV": {"r²SCAN": 1.89, "PBEsol": 2.12, "RPBE": 1.71}, "barrier_of_the_host's_own_atom_eV": {"r²SCAN": 0.5, "PBEsol": 0.61, "RPBE": 0.48}, "vacancy's_formation_energy_with_no_guest_eV": {"PBEsol": 2.78, "RPBE": 2.59}, "in_r²SCAN": {"with_no_vacancy": {"distance_from_the_site_Å": 0.4, "neighbours": {"N": {"count": 4, "shortest_Å": 2.15, "mean_Å": 2.3}, "Ta": {"count": 8, "shortest_Å": 2.76, "mean_Å": 2.93}}, "charge_e": -0.09, "volume_Å³": 16.2, "moment_μB": 0.0}, "at_the_start": {"neighbours": {"N": {"count": 4, "shortest_Å": 2.0, "mean_Å": 2.22}, "Ta": {"count": 6, "shortest_Å": 2.69}}, "charge_e": 0.04, "volume_Å³": 17.0, "moment_μB": 0.0, "atoms_near": "N -1.92 0.55 -0.02; N 1.21 1.69 -0.03; N -0.84 -2.05 -0.07; N 2.26 -0.81 -0.92; Ta 2.55 0.29 0.81; Ta 1.17 -2.41 0.43; Ta -1.27 1.18 2.18; Ta -1.77 0.71 -2.15; Ta -0.30 2.93 -0.68; Ta -2.78 -1.20 0.57; N -0.54 -1.10 -2.85; Ta 1.69 -1.65 -2.68; Ta 1.23 2.83 1.84"}}, "notes_on_the_results": {"doubts": ["At the start, a host atom lies over 1 Å from its place in the hop of the host's own atom."]}}], "run_times": ["r²SCAN relaxations and elastic bands in our DFT code, for a hop into a vacancy, 8 runs (107 atoms): 40 to 157 s each on one H200.", "searches for lower electronic states, and single points in r²SCAN, PBEsol and RPBE, in our DFT code, 13 runs (107 to 108 atoms): 48 to 173 s each on one H200.", "a search for paths on the learned potential PET-MAD-S 1.6, 4 runs (107 atoms): 736 to 1,079 s each on 4 vCPUs (AMD EPYC).", "r²SCAN relaxations in our DFT code, of a guest on the host's site, 4 runs (108 atoms): 399 to 496 s each on 8 vCPUs (AMD EPYC).", "searches for lower electronic states, and single points in r²SCAN, PBEsol and RPBE, in our DFT code, 2 runs (107 to 108 atoms): 56 to 150 s each on one H100.", "r²SCAN relaxation of an element's crystal in our DFT code, 2 runs (1 atoms): 9 to 11 s each on 8 vCPUs (AMD EPYC).", "PBEsol relaxation of an element's crystal in our DFT code, 2 runs (1 atoms): 7 to 8 s each on 8 vCPUs (AMD EPYC).", "RPBE relaxation of an element's crystal in our DFT code, 2 runs (1 atoms): 9 s each on 8 vCPUs (AMD EPYC)."]}